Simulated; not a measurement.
{"formula": "Fe3Co2Ga3", "space_group": "R3m", "property": "relaxed structure and formation energy", "method": {"name": "r²SCAN", "program": "dft", "known_error": "On magnetic metals in our tests, it missed measured formation enthalpies by 0.08 eV per atom and volumes by 2% on average. Its competing phases and elements may have used one too. Put on one zero, their energies agreed within 0.13 meV per atom in nine of ten, but about one magnetic run in fifty ended in another state."}, "notes": ["A learned potential took the relaxation's first steps, and DFT finished it. No distortion of lower symmetry was looked for, except any that an order of spins or orbitals brings, so the crystal may be unstable against one.", "The hull is built from a list of measured and predicted phases of these elements, in the same method. Most of those were relaxed by a learned potential and then loosely by DFT, which in a few left the potential's cell as it was.", "In our tests the cohesive energies of 22 transition metals missed by 0.4 eV per atom on average, and a compound carries its elements' errors in proportion.", "The states at the Fermi level are averaged over about 0.1 eV.", "A label such as Fe1 counts that element's sites, in the structure's order.", "The formation energy is relative to ferromagnetic bcc Fe, ferromagnetic fcc Co (lower in r²SCAN than its usual form) and α-Ga.", "Our list of phases has no other structure of this formula, so none was compared.", "r²SCAN puts the magnetic metals Cr, Fe and Co too low in energy beside many of their compounds, so one that has been made can seem unstable, most of all where that element is among its competing phases. In our tests, the formation energies of CoSb, Co₂P, Zr₂Co, HfCo₂, FeGe, FeSi and Cr₃Si lay about 0.1 to 0.2 eV per atom above measured ones, but those of Pt's alloys with Cr or Fe (CrPt₃, FePt, FePt₃ and Fe₃Pt) lay about as far below.", "r²SCAN can give a metal moments that are too large, or that the real one lacks, and can choose the wrong order."], "values": {"formation_energy_eV_per_atom": -0.069, "energy_above_hull_meV_per_atom": 120, "cohesive_energy_eV_per_atom": 4.06, "band_gap_eV": 0.0, "states_at_fermi_level_per_eV_per_atom": 0.52, "unenhanced_sommerfeld_coefficient_mJ_per_K2_per_mol_of_atoms": 1.23, "density_g_per_cm3": 8.48, "volume_Å3_per_atom": 12.11, "magnetic_order": "ferromagnetic", "kind_of_order_is_decided_in_this_method": true, "net_moment_μB_per_formula_unit": 9.88, "dimensions_of_bonding": 3, "is_polar": true, "nearest_neighbours_Å": {"Co–Ga": 2.45, "Fe–Ga": 2.46, "Fe–Fe": 2.51}, "neighbours": {"Fe1": "7 Ga (3 at 2.50, 3 at 2.54 and 1 at 2.57 Å), 1 Fe at 2.51 Å and 6 Co (3 at 2.86 and 3 at 2.87 Å)", "Fe2": "4 Fe (1 at 2.51 and 3 at 2.52 Å), 4 Co (3 at 2.52 and 1 at 2.57 Å) and 6 Ga (3 at 2.84 and 3 at 2.86 Å)", "Fe3": "5 Ga (1 at 2.46, 3 at 2.47 and 1 at 2.49 Å), 3 Fe at 2.52 Å and 6 Co (3 at 2.90 and 3 at 2.94 Å)", "Co1": "7 Ga (3 at 2.49, 1 at 2.54 and 3 at 2.55 Å) and 7 Fe (1 at 2.57, 3 at 2.86 and 3 at 2.90 Å)", "Co2": "5 Ga (1 at 2.45 and 4 at 2.47 Å) and 9 Fe (3 at 2.52, 3 at 2.87 and 3 at 2.94 Å)", "Ga1 and Ga3": "7 Fe at 2.46 to 2.86 Å, 4 Co at 2.47 to 2.55 Å and 3 Ga at 2.93 to 2.95 Å", "Ga2": "4 Co (1 at 2.45 and 3 at 2.49 Å), 4 Fe (1 at 2.49 and 3 at 2.50 Å) and 6 Ga (3 at 2.93 and 3 at 2.95 Å)"}, "lowest_mixture_of_other_formulas": [{"formula": "Fe3Ga", "space_group": "Pm-3m", "share_of_atoms": 0.375, "formation_energy_eV_per_atom": -0.126, "structure_is_from": "the Materials Project"}, {"formula": "Co2FeGa", "space_group": "Fm-3m", "share_of_atoms": 0.375, "formation_energy_eV_per_atom": -0.252, "structure_is_from": "the Materials Project"}, {"formula": "CoGa3", "space_group": "P4_2/mnm", "share_of_atoms": 0.25, "formation_energy_eV_per_atom": -0.187, "structure_is_from": "the Materials Project"}], "energy_above_that_mixture_meV_per_atom": 120}, "structure": {"cell": {"a": 4.09, "c": 20.059}, "sites": [["Fe", "3a", 0, 0, 0], ["Fe", "3a", 0, 0, 0.1249], ["Fe", "3a", 0, 0, 0.5022], ["Co", "3a", 0, 0, 0.2528], ["Co", "3a", 0, 0, 0.7484], ["Ga", "3a", 0, 0, 0.3797], ["Ga", "3a", 0, 0, 0.6262], ["Ga", "3a", 0, 0, 0.8717]], "relaxed_in": "r²SCAN", "before_relaxation": {"source": "a calculated one from the Alexandria database", "space_group": "R3m", "cell": {"a": 4.057, "c": 19.964}, "sites": [["Fe", "3a", 0, 0, 0], ["Fe", "3a", 0, 0, 0.1241], ["Fe", "3a", 0, 0, 0.4999], ["Co", "3a", 0, 0, 0.25], ["Co", "3a", 0, 0, 0.7491], ["Ga", "3a", 0, 0, 0.3776], ["Ga", "3a", 0, 0, 0.6249], ["Ga", "3a", 0, 0, 0.8715]]}}, "run_times": {"relaxation_and_ground_state": ["The learned potential PET-OMat, first guess at the structure, which DFT may not use (8 atoms): 8 s on 4 vCPUs (AMD EPYC).", "r²SCAN single point, 10 runs: from 8 s (8 atoms, 108 k-points, spin-polarised) to 3.5 min (16 atoms, 432 k-points, spin-polarised) on 4 vCPUs, summing to 6.9 min.", "r²SCAN single point, 8 runs (16 atoms, spin-polarised): from 7 s (256 k-points, light settings) to 2.5 min (540 k-points) on 16 vCPUs, summing to 4.4 min.", "r²SCAN relaxation (8 atoms, 500 k-points, spin-polarised, 6 steps): 31 s on 4 vCPUs (AMD EPYC 9R45).", "r²SCAN relaxation, 2 runs (16 atoms, 256 k-points, spin-polarised): 21 s (6 steps) and 59 s (10 steps) on 16 vCPUs.", "r²SCAN relaxation, 2 runs (16 atoms, spin-polarised): 4 s (200 k-points, 4 steps) and 9 s (225 k-points, 14 steps) on one H100 GPU.", "r²SCAN single point, 14 runs (spin-polarised, light settings): from 36 s to 8.3 min (both of those: 8 atoms, 500 k-points) on 4 vCPUs, summing to 64 min.", "r²SCAN single point, 15 runs (16 atoms, spin-polarised, light settings): from 15 s to 8.3 min (both of those: 256 k-points) on 16 vCPUs, summing to 57 min.", "r²SCAN single point, with its SCF unconverged (16 atoms, 250 k-points, spin-polarised, light settings): 18 min on 4 vCPUs (Intel Xeon Platinum 8375C).", "r²SCAN relaxation (8 atoms, 500 k-points, spin-polarised, 9 steps): 23 s on one H100 GPU.", "r²SCAN single point with band energies (8 atoms, 864 k-points, bands at 213 k-points, spin-polarised): 19 s on 16 vCPUs (AMD EPYC).", "Together these used 23 vCPU-hours and 36 s of an H100."]}}